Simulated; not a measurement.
{"material": "amorphous SiO₂/largely crystalline HfO₂ with an oxide layer of 75% Na and 25% Ga", "family": "dipole layers between amorphous silica and largely crystalline hafnia", "design": {"dopant": "Ga", "codopant": "Na", "share": 75}, "added_cations_1e14_per_cm2": {"Ga": 1.81, "Na": 5.44}, "method": "Learned potentials made this structure. NEP89 quenched the two films, and PET-MAD relaxed them, and then, with every mass set to 25 u, melted the middle of the stack at 5000 K, held it at 3200 K for 4.5 ps, cooled it to 1400 K in 9 ps and then to 100 K, and relaxed it. r²SCAN at 500 eV (PAW, Γ point, dipole correction) then relaxed it for up to 12 steps, towards 0.12 eV/Å. Atoms tagged 0 stayed where the potentials put them, and those tagged 2 moved as one body. The undoped stacks' and crystalline oxides' values were calculated beforehand in the DFT code, with the same PAW files. A threshold shift is the vacuum step of a blank, which is the same stack with a layer of HfO₂, less this stack's.", "check_against_measurements": "This method missed its check: for six elements, differences between mean shifts were 0.32 V off, where 0.25 was allowed and predicting no change gives 0.44. That supports a large change's direction, and not its size. The other quantities are unchecked. No measured shift was compared for Ga. No measured shift was compared for Na.", "limits": "There is no silicon channel, gate metal or fixed charge, and the layer was put at the interface by hand. The potentials have no explicit long-range electrostatics. PET-MAD's energies favour large dipoles more than r²SCAN's do, so it probably exaggerates differences between layers. The slab's free faces can set its gap. The melt's height is fixed by an assumed volume for each oxide, which the added thickness mostly repeats.", "note": "This is one small glass. Its step scatters from glass to glass by 0.6 to 1.2 V, depending on the layer, so only the mean of many is a prediction. A state's shares are as the DFT code divides it among the atoms, and another division would give other shares.", "zero_of_the_shifts": "The blank only adds HfO₂ to HfO₂, which should shift nothing, yet its vacuum step lies 0.26 ± 0.05 V from that of the stack with no layer, for an unknown cause. So the zero of these shifts is unsure by about that much, and those from the blank were mostly more negative than the measured ones.", "threshold_shift_of_all_cells_V": {"mean": -1.174, "standard_error": 0.081, "cells": 125, "mean_from_the_stack_with_no_layer": -0.91}, "r2SCAN": {"vacuum_step_hafnia_less_silica_eV": -0.736, "slab_gap_eV": 4.532, "highest_filled_state_shares": {"O": 0.95, "Si": 0.0, "Hf": 0.04, "Na": 0.0, "Ga": 0.0}, "lowest_empty_state_shares": {"O": 0.47, "Si": 0.02, "Hf": 0.45, "Na": 0.04, "Ga": 0.02}, "threshold_shift_V": -0.554, "largest_force_left_eV_per_angstrom": 0.091, "dopants": {"Ga": {"effective_coordination_number": 3.92, "oxygen_bond_angstrom": 1.856, "share_of_its_oxygens_on_Si": 0.57, "share_of_its_oxygens_on_Hf": 0.43}, "Na": {"effective_coordination_number": 3.91, "oxygen_bond_angstrom": 2.339, "share_of_its_oxygens_on_Si": 0.45, "share_of_its_oxygens_on_Hf": 0.65}}, "Si_O_Si_bridges": 43, "oxygens_on_one_Si": 10, "O_O_bonds": 0}, "structure_from_the_learned_potentials": {"cell_angstrom": [10.5, 10.5, 28.0], "elements": "O O O Si O Si Si Si Si O O O Si O O Si O O Si O Si O O Si O Si O Si O Si O O O O O Si O O Si O Si O O O O O O Si O O O O O O O Si O Si Si Si Si O Si O O O O O Si O O O O Hf O Hf Hf O O O O O O O O O Hf Hf O O O Hf O Hf O O O O Hf O Hf O O O Hf O Hf Hf O O O O Hf Hf Hf O Hf Hf O Hf O O O Hf Hf Hf O O O Hf O Hf O O O O O O O O Hf O O O O Na O O O O Na O Na Ga Na Na Ga Na", "tags": "10100111100101111100001100001000111111010101001000010001111010110101010022122122122221112121112222212211211121221221111211112212122111212111122211111111111111", "positions_angstrom": [[3.01, 5.353, 10.099], [8.64, 5.703, 7.545], [2.152, 9.745, 9.039], [5.654, 4.928, 6.735], [6.681, 10.021, 8.845], [5.795, 0.835, 9.084], [0.193, 3.346, 11.653], [1.52, 8.96, 11.951], [1.732, 4.861, 9.318], [6.353, 4.644, 8.182], [8.553, 8.902, 7.427], [1.854, 10.431, 16.951], [1.719, 0.686, 8.526], [9.808, 1.955, 11.334], [7.297, 5.682, 12.127], [7.198, 9.113, 11.664], [4.466, 0.336, 9.874], [6.733, 4.306, 15.103], [2.967, 1.622, 5.957], [2.766, 3.223, 5.646], [8.082, 9.222, 8.924], [2.188, 3.916, 8.015], [5.597, 9.176, 11.735], [10.288, 0.606, 10.52], [8.873, 7.211, 5.398], [7.969, 4.474, 8.392], [9.904, 9.843, 5.386], [2.728, 4.519, 6.6], [9.556, 4.378, 12.192], [0.227, 0.651, 5.927], [0.451, 7.987, 6.768], [4.494, 1.259, 5.464], [7.352, 2.998, 12.175], [7.803, 8.367, 10.291], [8.141, 4.413, 9.979], [2.588, 8.242, 9.4], [1.081, 1.353, 9.822], [7.724, 8.218, 12.884], [8.563, 2.838, 6.004], [2.794, 1.683, 14.797], [8.208, 5.837, 5.974], [6.383, 1.905, 10.16], [2.876, 1.287, 7.551], [5.26, 1.355, 12.609], [8.455, 3.114, 7.618], [5.592, 3.574, 5.87], [1.165, 3.105, 12.913], [9.53, 8.482, 6.214], [0.432, 0.506, 7.543], [6.58, 5.996, 5.927], [1.726, 0.815, 5.265], [1.593, 7.891, 10.672], [4.114, 5.325, 6.861], [0.811, 6.047, 8.554], [7.326, 1.817, 5.589], [7.307, 6.716, 13.431], [2.968, 9.8, 11.859], [6.674, 2.737, 15.542], [4.276, 9.589, 10.927], [1.43, 6.865, 7.302], [6.596, 1.614, 11.771], [1.761, 5.754, 6.151], [8.061, 4.37, 11.617], [0.765, 3.984, 10.294], [8.563, 4.352, 5.318], [1.325, 8.292, 13.362], [5.712, 1.647, 7.702], [4.07, 8.248, 10.03], [5.797, 2.002, 6.132], [8.427, 6.333, 14.511], [2.737, 7.598, 7.932], [9.898, 2.016, 5.623], [8.324, 3.121, 20.922], [9.798, 10.12, 22.306], [7.654, 1.654, 14.881], [9.8, 3.12, 22.306], [1.961, 8.37, 21.203], [6.703, 8.397, 18.964], [0.594, 4.868, 22.674], [3.074, 6.62, 20.919], [9.852, 1.633, 18.117], [5.795, 6.622, 20.725], [8.653, 1.371, 22.735], [3.402, 4.87, 22.733], [8.322, 6.623, 20.922], [4.482, 10.084, 17.068], [6.108, 3.094, 18.675], [1.024, 2.94, 14.943], [0.593, 8.37, 22.677], [1.608, 6.587, 16.947], [5.794, 10.12, 20.725], [5.824, 10.333, 18.504], [4.828, 4.494, 18.054], [0.366, 6.644, 18.485], [0.547, 3.119, 20.718], [5.842, 1.369, 22.682], [3.076, 3.12, 20.918], [8.653, 8.372, 22.735], [4.548, 3.119, 22.309], [4.637, 1.695, 18.391], [7.211, 1.371, 21.21], [3.4, 1.371, 22.732], [7.416, 2.87, 17.026], [1.724, 1.369, 19.098], [7.212, 4.871, 21.208], [7.293, 10.172, 17.08], [5.856, 6.4, 18.582], [0.604, 10.114, 18.517], [0.545, 10.119, 20.719], [7.142, 6.63, 17.068], [0.545, 6.62, 20.72], [8.654, 4.872, 22.734], [8.308, 8.371, 17.482], [7.209, 8.371, 21.212], [1.963, 4.868, 21.203], [3.563, 5.145, 15.406], [3.069, 5.266, 17.288], [3.348, 1.234, 16.861], [9.843, 4.739, 18.08], [4.545, 10.119, 22.309], [4.129, 6.887, 17.886], [10.32, 1.439, 15.171], [1.789, 4.916, 19.054], [8.624, 5.26, 16.255], [1.962, 1.37, 21.202], [9.798, 6.62, 22.306], [1.635, 8.423, 19.024], [5.842, 4.869, 22.679], [1.927, 3.153, 16.93], [4.545, 6.618, 22.309], [5.797, 3.119, 20.724], [8.796, 1.037, 16.554], [7.089, 4.834, 19.163], [9.771, 9.77, 16.805], [3.4, 8.37, 22.731], [4.458, 3.995, 13.093], [0.593, 1.371, 22.674], [7.066, 1.316, 19.152], [9.614, 6.95, 16.767], [9.584, 8.332, 18.948], [0.61, 3.17, 18.582], [3.073, 10.12, 20.919], [8.322, 10.121, 20.922], [5.841, 8.37, 22.684], [10.172, 4.33, 15.352], [9.099, 1.097, 13.304], [0.307, 10.063, 11.665], [5.763, 6.701, 13.923], [7.567, 0.236, 11.852], [9.233, 10.338, 9.538], [2.97, 8.456, 17.05], [5.124, 2.252, 15.563], [3.291, 6.072, 12.154], [5.096, 5.085, 14.438], [1.074, 10.001, 14.894], [0.401, 6.739, 14.743], [4.243, 2.328, 13.812], [4.846, 4.117, 10.094]]}, "structure_after_r2SCAN": {"cell_angstrom": [10.5, 10.5, 28.0], "elements": "O O O Si O Si Si Si Si O O O Si O O Si O O Si O Si O O Si O Si O Si O Si O O O O O Si O O Si O Si O O O O O O Si O O O O O O O Si O Si Si Si Si O Si O O O O O Si O O O O Hf O Hf Hf O O O O O O O O O Hf Hf O O O Hf O Hf O O O O Hf O Hf O O O Hf O Hf Hf O O O O Hf Hf Hf O Hf Hf O Hf O O O Hf Hf Hf O O O Hf O Hf O O O O O O O O Hf O O O O Na O O O O Na O Na Ga Na Na Ga Na", "tags": "10100111100101111100001100001000111111010101001000010001111010110101010022122122122221112121112222212211211121221221111211112212122111212111122211111111111111", "positions_angstrom": [[2.934, 5.334, 10.171], [8.64, 5.703, 7.545], [2.173, 9.752, 9.021], [5.654, 4.928, 6.735], [6.681, 10.021, 8.845], [5.829, 0.862, 9.088], [0.24, 3.338, 11.596], [1.59, 8.94, 11.905], [1.711, 4.848, 9.307], [6.353, 4.644, 8.182], [8.553, 8.902, 7.427], [2.067, 10.475, 16.712], [1.719, 0.686, 8.526], [9.873, 1.919, 11.397], [7.435, 5.775, 12.077], [7.256, 9.144, 11.638], [4.508, 0.386, 9.899], [6.941, 4.416, 14.818], [2.967, 1.622, 5.957], [2.766, 3.223, 5.646], [8.082, 9.222, 8.924], [2.188, 3.916, 8.015], [5.658, 9.191, 11.729], [10.312, 0.587, 10.527], [8.873, 7.211, 5.398], [7.969, 4.474, 8.392], [9.904, 9.843, 5.386], [2.728, 4.519, 6.6], [9.636, 4.38, 12.174], [0.227, 0.651, 5.927], [0.451, 7.987, 6.768], [4.494, 1.259, 5.464], [7.399, 3.068, 12.127], [7.823, 8.354, 10.274], [8.199, 4.438, 9.964], [2.643, 8.26, 9.384], [1.098, 1.34, 9.831], [7.876, 8.322, 12.865], [8.563, 2.838, 6.004], [2.992, 1.794, 14.722], [8.208, 5.837, 5.974], [6.497, 1.912, 10.122], [2.876, 1.287, 7.551], [5.384, 1.364, 12.566], [8.455, 3.114, 7.618], [5.592, 3.574, 5.87], [1.361, 3.251, 12.753], [9.53, 8.482, 6.214], [0.432, 0.506, 7.543], [6.58, 5.996, 5.927], [1.726, 0.815, 5.265], [1.644, 7.884, 10.633], [4.114, 5.325, 6.861], [0.811, 6.047, 8.554], [7.326, 1.817, 5.589], [7.499, 6.797, 13.387], [3.013, 9.805, 11.828], [6.928, 2.872, 15.309], [4.34, 9.611, 10.918], [1.43, 6.865, 7.302], [6.711, 1.652, 11.73], [1.761, 5.754, 6.151], [8.142, 4.421, 11.596], [0.684, 3.937, 10.176], [8.563, 4.352, 5.318], [1.439, 8.236, 13.302], [5.712, 1.647, 7.702], [4.135, 8.302, 9.975], [5.797, 2.002, 6.132], [8.68, 6.405, 14.392], [2.737, 7.598, 7.932], [9.898, 2.016, 5.623], [8.671, 3.267, 20.643], [10.145, 10.266, 22.028], [7.877, 1.734, 14.702], [10.146, 3.266, 22.028], [2.307, 8.516, 20.924], [7.013, 8.524, 18.717], [0.941, 5.014, 22.395], [3.42, 6.766, 20.64], [10.175, 1.714, 17.917], [6.142, 6.768, 20.446], [9.0, 1.517, 22.456], [3.748, 5.016, 22.454], [8.669, 6.769, 20.644], [4.67, 10.23, 16.964], [6.393, 3.242, 18.4], [1.234, 3.015, 14.774], [0.94, 8.517, 22.398], [1.863, 6.716, 16.69], [6.14, 10.266, 20.447], [6.106, 10.484, 18.268], [5.116, 4.628, 17.735], [0.667, 6.792, 18.251], [0.894, 3.265, 20.44], [6.189, 1.516, 22.403], [3.423, 3.266, 20.639], [9.0, 8.518, 22.456], [4.894, 3.265, 22.03], [4.94, 1.827, 18.253], [7.558, 1.517, 20.932], [3.747, 1.517, 22.453], [7.76, 3.126, 16.755], [2.142, 1.493, 18.753], [7.559, 5.017, 20.93], [7.528, 10.282, 16.818], [6.109, 6.538, 18.311], [0.846, 10.195, 18.26], [0.891, 10.265, 20.441], [7.364, 6.775, 16.798], [0.892, 6.767, 20.441], [9.001, 5.019, 22.455], [8.564, 8.486, 17.242], [7.556, 8.518, 20.933], [2.31, 5.015, 20.924], [3.669, 5.225, 15.093], [3.329, 5.392, 17.019], [3.479, 1.36, 16.87], [10.105, 4.843, 17.934], [4.891, 10.266, 22.031], [4.382, 7.009, 17.61], [10.534, 1.522, 14.979], [2.102, 5.056, 18.789], [8.82, 5.304, 16.132], [2.308, 1.517, 20.924], [10.145, 6.767, 22.027], [1.944, 8.54, 18.766], [6.189, 5.016, 22.4], [2.158, 3.31, 16.723], [4.892, 6.765, 22.03], [6.144, 3.265, 20.446], [9.028, 1.16, 16.38], [7.38, 4.984, 18.877], [9.995, 9.876, 16.532], [3.747, 8.516, 22.452], [4.628, 4.029, 12.901], [0.94, 1.517, 22.395], [7.417, 1.481, 18.842], [9.842, 7.001, 16.637], [9.887, 8.517, 18.697], [0.859, 3.326, 18.342], [3.419, 10.267, 20.64], [8.669, 10.267, 20.643], [6.188, 8.516, 22.405], [10.39, 4.402, 15.239], [9.272, 0.722, 13.272], [0.35, 10.027, 11.658], [5.97, 6.817, 13.902], [7.653, 0.257, 11.792], [9.255, 10.332, 9.542], [3.254, 8.565, 16.704], [5.385, 2.406, 15.454], [2.738, 5.827, 12.345], [5.264, 5.176, 14.203], [1.276, 10.054, 14.73], [0.546, 6.775, 14.686], [4.442, 2.402, 13.753], [4.855, 4.284, 10.536]]}, "run_times": ["melt and quench of 2 cells with the learned potential PET-MAD, 64 runs (158 atoms): 2,685 to 6,241 s each on 4 vCPUs (AMD EPYC, Intel Xeon).", "r²SCAN relaxation, 125 runs (158 atoms): 138 to 780 s each on 16 vCPUs (AMD EPYC, Intel Xeon).", "HSE06 single point, 4 runs (158 atoms): 514 to 1,085 s each on 16 vCPUs (AMD EPYC, Intel Xeon)."]}